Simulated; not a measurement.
{"formula": "CuTi4S8", "space_group": "F-43m", "property": "electric field gradients and quadrupole couplings", "method": {"name": "r²SCAN", "program": "dft", "known_error": "In our tests on 74 crystals, 83 quadrupole couplings of various elements lay typically 10% from the measured ones, and within 25% four times in five, though small ones can be far off."}, "notes": ["The gradients are for atoms at rest. Vzz is the tensor's principal value of largest size. A coupling is the size of eQVzz/h, for the isotope's tabulated quadrupole moment Q (Stone, IAEA, INDC(NDS)-0833, 2021). A site's number counts its element's sites in the structure's order."], "caution": "Some of these results are doubtful; see the notes after them.", "values": {"sites": {"Cu": {"Vzz_1e21_V_per_m2": 0.0}, "Ti": {"Vzz_1e21_V_per_m2": 1.6, "asymmetry": 0.0, "Vzz_axis": "along ⟨111⟩", "isotope": "49Ti", "quadrupole_coupling_size_MHz": 9.58, "highest_NQR_line_MHz": 2.05}, "S1": {"Vzz_1e21_V_per_m2": 1.47, "asymmetry": 0.0, "isotope": "33S", "quadrupole_coupling_size_MHz": 2.47, "highest_NQR_line_MHz": 1.24}, "S2": {"Vzz_1e21_V_per_m2": -0.76, "asymmetry": 0.0, "isotope": "33S", "quadrupole_coupling_size_MHz": 1.27, "highest_NQR_line_MHz": 0.635}}}, "structure": {"cell": {"a": 9.918}, "sites": [["Cu", "4a", 0, 0, 0], ["Ti", "16e", 0.3785, 0.3785, 0.3785], ["S", "16e", 0.1302, 0.1302, 0.1302], ["S", "16e", 0.6216, 0.6216, 0.6216]], "relaxed_in": "r²SCAN", "starting_structure": "a calculated one from the Alexandria database"}, "ground_state": {"method": "r²SCAN", "program": "dft", "energy_above_hull_meV_per_atom": 0, "magnetic_order": "none"}, "notes_on_the_results": {"notes": ["Among the atoms of Ti, Vzz lies along 4 different directions.", "At S1 and S2, a coarser mesh of k-points may change the gradient by up to a quarter, or by 0.04 × 10²¹ V/m² where it is small."]}, "run_times": {"this_property": ["r²SCAN single point with electric field gradients, 2 runs (13 atoms): 15 s (7×7×7 k-mesh) and 23 s (9×9×9 k-mesh) on 4 vCPUs (AMD EPYC)."]}}